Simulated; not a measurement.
{"material": "amorphous B₅₁Al₂₁Si₁₆Ca₁₂ oxide", "family": "silicate glasses and oxynitrides", "design": {"base": "B", "second": "Ca", "second_percent": 12, "third": "Al", "third_percent": 21, "fourth": "Si", "fourth_percent": 16, "nitrogen": 0}, "nominal_atomic_percent": {"Al": 8.33, "B": 20.24, "Ca": 4.76, "O": 60.32, "Si": 6.35}, "method": "One cell of this glass, which learned potentials quenched from the melt and DFT then relaxed. One cell's values scatter about the glass's. Springs kept the hot anions from pairing. So fast a quench leaves more disorder than a real glass has, and the composition may really crystallise or unmix. VASP then calculated the cells in r²SCAN+rVV10 at one k-point, without spin. A cell counts as relaxed if no force is over 0.15 eV/Å. A learned potential proposes how the ions follow a strain or a field, and directions in which it slides are pinned. That can leave one cell's modulus a fifth too high. The moduli are Voigt's averages, an upper bound. Neighbours are counted within 1.32 times the cation's usual distance to its three nearest anions, and their means are over the cations. The mean bond length averages each kind of bond's median. The formation energy is from the elements' crystals and molecules, whose runs had their own cutoff and k-meshes, with no correction. The electrons' responses are plain r²SCAN's. The spectrum is of independent electrons on a finer mesh, with the empty bands raised by HSE06's shift. Tauc's line is fitted where α is 30,000 to 200,000 per cm, and no gap is given where it ends well below the cells' lowest transitions. The index is at 633 nm, from ε∞ in a finite field, with that spectrum's dispersion.", "check_against_measurements": {"summary": "Against measurements on dense films and bulk glasses of oxides and oxynitrides, this method's mean error, and its root-mean-square error in a change, were: density 1% low and 5% (45 cases); Young's modulus 18% low and 21% (29 cases); index 1% high and 3% (34 cases); dielectric constant κ 3% low and 37% (76 cases); Tauc gap 13% low and 23% (31 cases, and 1 with no value). Over amorphous materials of all sorts, they were 1% high and 2% for 50 bond lengths, and 1% high and 13% for 53 coordination numbers. No formation energy or thermal conductivity was compared.", "properties": {"density": {"bar": "met", "least_change_taken_as_resolved": "12%"}, "Young's modulus": {"bar": "missed, with an error in a change of 21% (23% among films), against a bar of 11% and 64% for predicting no change", "least_change_taken_as_resolved": "26%"}, "refractive index": {"bar": "missed, with an error in a change of 4.1% among films, against a bar of 3.5% and 19% for predicting no change", "least_change_taken_as_resolved": "7%"}, "dielectric constant κ": {"bar": "missed, with an error in a change of 37% (45% among films), against a bar of 15% and 90% for predicting no change", "least_change_taken_as_resolved": "57%"}, "Tauc gap": {"bar": "missed, with an error in a change of 23%, against a bar of 9% and 39% for predicting no change", "least_change_taken_as_resolved": "26%"}, "mean bond length": {"bar": "missed, with an error in a change of 2.7% among films, against a bar of 2% and 22% for predicting no change", "least_change_taken_as_resolved": "4%"}, "mean coordination number": {"bar": "missed, with an error in a change of 13% (15% among films), against a bar of 10% and 69% for predicting no change", "least_change_taken_as_resolved": "17%"}}}, "atoms_in_the_cell": {"Al": 9, "B": 21, "Ca": 5, "O": 62, "Si": 6}, "density_g_per_cm3": 2.319, "youngs_modulus_gpa": 44.057, "mean_coordination": 3.756, "mean_bond_length_angstrom": 1.704, "formation_energy_ev_per_atom": -2.857, "static_dielectric_constant": 5.774, "refractive_index": 1.538, "tauc_gap_ev": 7.011, "bulk_modulus_gpa": 33.245, "shear_modulus_gpa": 17.222, "electronic_dielectric_constant": 2.335, "hse06_gap_between_levels_at_gamma_ev": 5.81, "failures": [], "structure_from_the_learned_potential": {"cubic_cell_side_angstrom": 10.934, "positions_angstrom": {"Al": [[2.871, 6.662, 10.569], [7.568, 1.991, 1.334], [5.348, 6.074, 1.1], [3.062, 1.362, 3.879], [2.091, 6.627, 7.537], [7.271, 10.216, 1.319], [9.423, 0.306, 10.09], [1.07, 1.536, 0.821], [2.087, 9.394, 6.126]], "B": [[0.173, 7.577, 5.526], [3.279, 8.912, 8.724], [0.877, 8.486, 0.557], [10.045, 2.436, 2.569], [6.573, 3.837, 0.49], [8.734, 10.55, 6.682], [3.589, 4.902, 5.73], [7.679, 6.48, 1.874], [0.633, 1.596, 8.966], [7.681, 8.401, 6.292], [8.186, 7.251, 10.428], [8.005, 6.747, 8.051], [7.91, 1.403, 7.853], [5.594, 0.805, 3.099], [3.828, 8.365, 4.084], [2.858, 10.592, 1.731], [0.238, 0.716, 6.508], [0.181, 3.308, 6.07], [4.157, 2.385, 6.094], [10.112, 8.645, 10.017], [6.56, 2.904, 6.457]], "Ca": [[9.001, 3.687, 9.222], [0.205, 10.22, 3.449], [10.806, 5.915, 1.388], [7.527, 4.362, 3.554], [5.03, 10.65, 6.384]], "O": [[9.289, 9.603, 9.569], [1.15, 2.861, 8.927], [1.551, 5.325, 3.03], [6.721, 8.853, 5.419], [5.082, 8.357, 3.507], [7.459, 7.104, 0.619], [9.551, 7.44, 10.493], [6.457, 3.41, 1.79], [0.443, 2.025, 5.906], [8.759, 1.38, 8.894], [3.12, 9.575, 7.564], [0.68, 5.764, 7.994], [3.987, 9.527, 9.707], [7.475, 7.205, 6.881], [6.771, 3.75, 5.501], [6.181, 9.487, 0.221], [3.785, 5.658, 1.761], [0.516, 8.807, 10.152], [0.838, 4.229, 5.264], [4.618, 1.668, 3.158], [2.924, 7.448, 3.647], [1.272, 7.836, 6.453], [2.831, 7.582, 8.901], [3.8, 5.064, 4.373], [2.076, 2.685, 3.459], [3.483, 1.3, 5.605], [1.668, 3.119, 0.566], [7.498, 3.013, 10.756], [7.541, 0.221, 7.176], [1.666, 7.35, 0.68], [5.84, 10.807, 4.13], [7.52, 7.2, 9.232], [10.238, 6.533, 5.862], [0.076, 1.163, 10.243], [3.53, 9.221, 5.097], [8.753, 9.178, 6.582], [8.955, 5.76, 8.046], [3.842, 9.651, 1.448], [5.971, 4.906, 10.888], [6.47, 6.215, 2.468], [6.445, 0.722, 2.01], [0.503, 0.727, 7.96], [10.697, 4.552, 10.471], [0.062, 8.321, 4.476], [8.814, 5.984, 2.327], [8.411, 0.437, 0.6], [2.498, 10.827, 3.058], [8.697, 2.392, 2.628], [0.322, 9.119, 1.563], [10.591, 3.651, 2.98], [4.51, 7.393, 0.119], [10.816, 1.395, 2.133], [5.419, 2.064, 6.591], [3.68, 3.627, 6.226], [7.52, 9.252, 2.775], [2.406, 5.118, 9.965], [2.298, 0.339, 0.735], [10.163, 3.898, 6.905], [3.3, 5.921, 6.555], [1.027, 10.693, 5.776], [7.475, 2.641, 7.499], [9.714, 0.421, 6.316]], "Si": [[1.11, 3.893, 3.694], [10.318, 5.529, 7.118], [3.092, 5.904, 3.175], [4.655, 9.057, 0.173], [6.367, 9.254, 3.879], [1.263, 3.98, 10.199]]}}, "structure_relaxed_by_dft": {"cubic_cell_side_angstrom": 10.944, "positions_angstrom": {"Al": [[2.887, 6.667, 10.565], [7.565, 1.99, 1.33], [5.357, 6.081, 1.101], [3.059, 1.353, 3.888], [2.079, 6.647, 7.541], [7.275, 10.226, 1.312], [9.429, 0.312, 10.103], [1.062, 1.519, 0.826], [2.089, 9.409, 6.136]], "B": [[0.158, 7.583, 5.525], [3.273, 8.919, 8.737], [0.896, 8.503, 0.54], [10.05, 2.43, 2.578], [6.575, 3.845, 0.482], [8.748, 10.557, 6.702], [3.589, 4.91, 5.744], [7.698, 6.494, 1.877], [0.636, 1.598, 8.976], [7.7, 8.409, 6.296], [8.202, 7.275, 10.436], [7.999, 6.752, 8.058], [7.916, 1.404, 7.86], [5.589, 0.808, 3.095], [3.822, 8.367, 4.088], [2.866, 10.59, 1.736], [0.245, 0.718, 6.514], [0.194, 3.316, 6.082], [4.166, 2.383, 6.091], [10.14, 8.664, 10.012], [6.574, 2.904, 6.449]], "Ca": [[9.021, 3.679, 9.235], [0.226, 10.203, 3.444], [10.825, 5.968, 1.403], [7.524, 4.37, 3.549], [5.042, 10.659, 6.389]], "O": [[9.313, 9.624, 9.568], [1.139, 2.874, 8.951], [1.555, 5.318, 3.021], [6.757, 8.885, 5.415], [5.086, 8.348, 3.525], [7.478, 7.118, 0.621], [9.571, 7.461, 10.498], [6.456, 3.412, 1.784], [0.444, 2.031, 5.91], [8.767, 1.378, 8.903], [3.121, 9.581, 7.572], [0.666, 5.801, 8.025], [3.97, 9.534, 9.728], [7.481, 7.212, 6.882], [6.781, 3.761, 5.499], [6.187, 9.507, 0.204], [3.8, 5.668, 1.768], [0.541, 8.818, 10.139], [0.849, 4.241, 5.271], [4.612, 1.673, 3.163], [2.91, 7.46, 3.632], [1.266, 7.851, 6.447], [2.835, 7.583, 8.906], [3.796, 5.086, 4.384], [2.077, 2.679, 3.472], [3.483, 1.295, 5.612], [1.661, 3.103, 0.581], [7.51, 3.016, 10.763], [7.546, 0.219, 7.184], [1.699, 7.374, 0.673], [5.828, 10.808, 4.122], [7.535, 7.228, 9.239], [10.234, 6.539, 5.885], [0.071, 1.163, 10.256], [3.525, 9.224, 5.103], [8.771, 9.183, 6.608], [8.941, 5.749, 8.058], [3.858, 9.655, 1.454], [5.973, 4.919, 10.891], [6.483, 6.222, 2.466], [6.447, 0.72, 2.006], [0.53, 0.731, 7.966], [10.704, 4.558, 10.51], [0.03, 8.314, 4.466], [8.833, 5.985, 2.327], [8.414, 0.438, 0.598], [2.509, 10.826, 3.065], [8.698, 2.395, 2.621], [0.307, 9.114, 1.546], [10.599, 3.639, 3.003], [4.523, 7.398, 0.117], [10.819, 1.385, 2.138], [5.436, 2.057, 6.571], [3.693, 3.628, 6.222], [7.513, 9.255, 2.76], [2.406, 5.115, 9.995], [2.282, 0.314, 0.739], [10.189, 3.908, 6.926], [3.286, 5.917, 6.58], [1.025, 10.7, 5.772], [7.486, 2.644, 7.499], [9.726, 0.429, 6.347]], "Si": [[1.113, 3.892, 3.7], [10.317, 5.542, 7.147], [3.09, 5.911, 3.174], [4.663, 9.062, 0.173], [6.369, 9.258, 3.879], [1.26, 3.982, 10.232]]}}, "run_times": ["melt and quench on the learned potential PET-MAD-S 1.6 (with VASP's single points, to correct its pressure), 6 runs (98 to 103 atoms): 4,577 to 7,759 s each on 4 vCPUs (AMD EPYC, Intel Xeon).", "r²SCAN+rVV10 relaxation in VASP, 6 runs (98 to 103 atoms): 282 to 1,179 s each on 16 vCPUs (AMD EPYC, Intel Xeon).", "r²SCAN response to a field in VASP, 4 runs (98 to 103 atoms): 940 to 2,148 s each on 16 vCPUs (AMD EPYC, Intel Xeon).", "r²SCAN+rVV10 force constants in VASP, 4 runs (98 to 103 atoms): 465 to 1,528 s each on 16 vCPUs (AMD EPYC, Intel Xeon).", "r²SCAN+rVV10 elastic constants in VASP, 6 runs (98 to 103 atoms): 704 to 1,149 s each on 16 vCPUs (AMD EPYC).", "HSE06 levels in VASP, 4 runs (98 to 103 atoms): 105 to 154 s each on 16 vCPUs (AMD EPYC).", "r²SCAN optical spectrum in VASP, 4 runs (98 to 103 atoms): 404 to 618 s each on 16 vCPUs (AMD EPYC, Intel Xeon).", "r²SCAN response to a field in VASP (again, by damped steps, as the Born charges had missed their sum rule) (103 atoms): 1,885 s on 16 vCPUs (AMD EPYC)."]}